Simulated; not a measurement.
{"material": "AlN with Zn on 4.17% of the cation sites and O on 4.17% of the anion sites, stress-free", "series": ["AlN with 2 X on cation sites and 2 O on anion sites, in a cell of 48 formula units, stress-free: the element X changes", "AlN with n Zn on cation sites and n O on anion sites, in a cell of 48 formula units, stress-free: the number n changes", "Wurtzites with 2 Zn on cation sites and 2 O on anion sites, in a cell of 48 formula units, stress-free: the host changes"], "method": "Plane-wave PAW DFT in our DFT code, with static nuclei, in a neutral periodic cell of 48 formula units, Al46Zn2N46O2. Structures were searched with the learned potential PET-MAD, which also proposed the steps, and relaxed on r²SCAN+rVV10's forces at the k-point (¼, ¼, ¼). Values in r²SCAN, PBEsol and LDA are each relaxed again in that functional, on its own lattice, and HSE06's are single points on the r²SCAN+rVV10 structures. Energies, gaps and charges are taken on four k-points that include Γ, after a search for lower electronic states, which also tries spin in the main method, and in the others if the gap is narrow. A gap is between the last filled and the first empty level there, a defect's included. The smooth cutoff is centred at 570 eV, or 510 eV in HSE06. The cell's size and c/a are free, and it keeps its hexagonal shape. The cations are in one fixed quasi-random arrangement. Coordinations are Hoppe's effective ones, with their weighted bond lengths. The dopants' and vacancies' sites aren't searched again in the reversed state, so it can differ in energy. Uniform reversal is a climbing elastic band on which the columns of atoms along c are held in step. The atoms are otherwise free. A barrier is its top over the starting state. That top wasn't tested for a second unstable direction, so a lower way may lie beside it. The polarisation is half the charge that a reversal moves along c, by Berry phases. Those phases, and the images' and the reversed state's energies, are at (¼, ¼, ¼). The steepest slope is the field along c at which the band's own path would run downhill throughout. Nothing is relaxed in a field, so it only estimates the intrinsic coercive field. Real films switch by nuclei and moving walls, at lower fields. The free path holds no atoms, and its barrier depends on the cell's size. It was searched with PET-MAD, on which its way between the saddles rests. The other methods have only the saddle that is highest in the main one.", "known_errors": ["The checks against measurements give mean differences, for r²SCAN+rVV10 unless another method is named. Our marks were set beforehand. A value's is in brackets, and changes between compositions or stresses have to be within 50% of their size, with 80% going the right way.", "The polarisation, against the remanent one of AlScN, AlBN, AlYN, AlGdN, GaScN and ZnMgO films: 7% off on 15 values (mark 10%); the changes are 37% off; 6 of 6 go the right way. This met our marks.", "The steepest slope of a uniform reversal's energy against its polarisation, in stress-free cells, against alloy films' coercive fields: 4.0 times as large on 9 values (mark 50%). This missed our marks. In clamped AlScN it's 6 times. Films switch by nuclei and moving walls.", "That slope's relative changes, against those of coercive fields: the changes are 39% off; 12 of 14 go the right way. This met our marks.", "Barriers have no measured values. Other dopants weren't checked, nor the effects of vacancies.", "VASP's r²SCAN+rVV10 differs by 1% on 6 barriers (of 228 meV per formula unit on average).", "In undoped crystals, on 24 barriers (of 409 meV per formula unit on average), the differences from the RPA are 3% for r²SCAN+rVV10, 4% for r²SCAN, 8% for PBEsol, 4% for LDA and 2% for HSE06.", "The free path is searched twice, the second time harder, and the lower sound one is kept. ", "Our DFT code warns that the Berry phases' mesh is coarse, but 2×2×4 k-points changed 7 polarisations by 0.2% at most.", "Another quasi-random arrangement of the dopants changed 12 uniform barriers by 4% on average, and 19 meV per formula unit at most."], "starting_state": {"r²SCAN+rVV10": {"a_A": 3.108, "c_A": 4.983, "c_over_a": 1.603, "mean_u": 0.381, "least_and_most_buckling_of_a_column_A": [0.55, 0.62], "volume_per_cation_site_A3": 20.84, "by_element": {"Al": {"coordination": 4.0, "bond_A": 1.886, "bader_charge_e": 2.5}, "Zn": {"coordination": 3.7, "bond_A": 1.994, "bader_charge_e": 1.1}, "N": {"coordination": 4.0, "bond_A": 1.889, "bader_charge_e": -2.48}, "O": {"coordination": 3.4, "bond_A": 1.898, "bader_charge_e": -1.73}}}, "gap_eV": {"r²SCAN+rVV10": 4.38, "HSE06": 5.19}}, "uniform_reversal": {"by the layered hexagonal structure": {"motion": "Each buckled layer flattens, and buckles the other way.", "barrier_meV_per_formula_unit": {"r²SCAN+rVV10": 224.8, "r²SCAN": 233.8, "PBEsol": 194.3, "LDA": 193.7, "HSE06": 222.5}, "polarisation_uC_per_cm2": {"r²SCAN+rVV10": 133.1, "r²SCAN": 132.9, "PBEsol": 132.1, "LDA": 134.3}, "steepest_slope_as_a_field_there_and_back_MV_per_cm": {"r²SCAN+rVV10": [31.3, 31.4], "r²SCAN": [32.0, 32.3], "PBEsol": [27.5, 27.6], "LDA": [28.0, 28.1]}, "reversed_state's_energy_meV_per_formula_unit": {"r²SCAN+rVV10": -0.8, "r²SCAN": -0.7, "PBEsol": -0.7, "LDA": -0.7}, "r²SCAN+rVV10": {"anions'_mean_travel_against_the_cations_A": 1.186, "effective_charge_of_an_anion_over_that_travel_e": -2.92, "images": {"charge_switched_uC_per_cm2": [0.0, 8.4, 21.3, 40.4, 67.5, 102.4, 132.8, 164.2, 199.2, 226.7, 245.4, 257.9, 266.3], "energy_meV_per_formula_unit": [0.0, 18.3, 69.7, 140.4, 202.6, 225.0, 220.9, 225.1, 202.0, 137.1, 67.4, 17.7, -0.8], "largest_force_left_eV_per_A": 0.08}}, "top": {"r²SCAN+rVV10": {"a_A": 3.272, "c_A": 4.243, "c_over_a": 1.297, "mean_u": 0.526, "least_and_most_buckling_of_a_column_A": [-0.11, -0.1], "volume_per_cation_site_A3": 19.67, "by_element": {"Al": {"coordination": 4.4, "bond_A": 1.927, "bader_charge_e": 2.53}, "Zn": {"coordination": 4.5, "bond_A": 2.047, "bader_charge_e": 1.18}, "N": {"coordination": 4.4, "bond_A": 1.93, "bader_charge_e": -2.5}, "O": {"coordination": 3.6, "bond_A": 1.927, "bader_charge_e": -1.72}}}, "gap_eV": {"r²SCAN+rVV10": 3.72, "HSE06": 4.47}}}}, "lowest_free_path_found": {"search": "PET-MAD relaxed 10 paths, towards 1 reversed state. The one that was kept, by its r²SCAN+rVV10 top, began as the route by the layered hexagonal structure, taken by single columns. It has 21 high summits in PET-MAD, of which r²SCAN+rVV10 refined 1.", "barrier_meV_per_formula_unit": {"r²SCAN+rVV10": 90.2, "r²SCAN": 86.5, "PBEsol": 88.2, "LDA": 91.8, "HSE06": 86.8}, "r²SCAN+rVV10": {"barrier_eV_per_cell": 4.33, "barrier_over_the_lowest_uniform_one": 0.4, "columns_at_the_top": {"under a fifth of the way": 16, "on their way": 1, "over four fifths of the way": 7}}, "top": {"r²SCAN+rVV10": {"a_A": 3.118, "c_A": 5.051, "c_over_a": 1.62, "mean_u": 0.4545, "least_and_most_buckling_of_a_column_A": [-0.65, 0.64], "volume_per_cation_site_A3": 21.27, "by_element": {"Al": {"coordination": 3.9, "bond_A": 1.881, "bader_charge_e": 2.5}, "Zn": {"coordination": 3.7, "bond_A": 2.006, "bader_charge_e": 1.1}, "N": {"coordination": 3.9, "bond_A": 1.883, "bader_charge_e": -2.48}, "O": {"coordination": 3.4, "bond_A": 1.894, "bader_charge_e": -1.73}}}, "gap_eV": {"r²SCAN+rVV10": 4.02, "HSE06": 4.77}}}, "changes": {"from": "AlN, stress-free", "the barrier to uniform reversal by the layered hexagonal structure, in meV per formula unit": {"r²SCAN+rVV10": -1.4, "r²SCAN": -1.0, "PBEsol": -0.2, "LDA": -0.4, "HSE06": -1.1, "methods_agree_on_the_sign": "too close to tell"}, "the barrier on the lowest free path found, in meV per formula unit": {"r²SCAN+rVV10": -4.8, "r²SCAN": -4.9, "PBEsol": -4.3, "LDA": -4.2, "HSE06": -5.2, "methods_agree_on_the_sign": "yes"}, "the polarisation that reverses by the layered hexagonal structure, in μC/cm²": {"r²SCAN+rVV10": -1.9, "r²SCAN": -1.8, "PBEsol": -1.7, "LDA": -1.7, "methods_agree_on_the_sign": "yes"}}, "r²SCAN+rVV10_structure_at_the_top_by_the_layered_hexagonal_structure": {"cell_A": [[9.816, 0.0, 0.0], [0.0, 11.334, 0.0], [0.0, 0.0, 8.486]], "fractional_positions": {"Al": "0.0008 0.9990 0.9656; 0.1672 0.2507 0.9638; 0.0009 0.1669 0.2127; 0.1671 0.4173 0.2134; 0.0006 0.0005 0.4622; 0.1660 0.2520 0.4637; 0.0009 0.1666 0.7149; 0.1668 0.4170 0.7142; 0.9994 0.5001 0.9648; 0.1661 0.7501 0.9659; 0.0020 0.6656 0.2166; 0.1680 0.9161 0.2168; 0.9991 0.4984 0.4630; 0.1664 0.7482 0.4619; 0.0028 0.6653 0.7111; 0.1674 0.9160 0.7102; 0.3302 0.0024 0.9648; 0.4996 0.2498 0.9643; 0.3335 0.1678 0.2170; 0.4999 0.4158 0.2123; 0.5009 0.2526 0.4630; 0.3337 0.1672 0.7096; 0.5013 0.4168 0.7150; 0.3337 0.4999 0.9632; 0.5008 0.7485 0.9633; 0.3331 0.6671 0.2143; 0.4982 0.9186 0.1997; 0.3341 0.4997 0.4646; 0.5017 0.7478 0.4644; 0.3328 0.6663 0.7138; 0.4988 0.9169 0.7290; 0.6696 0.0001 0.9613; 0.8340 0.2488 0.9630; 0.6663 0.1663 0.2145; 0.8342 0.4137 0.2122; 0.6679 0.0007 0.4668; 0.8340 0.2494 0.4647; 0.6664 0.1676 0.7134; 0.8330 0.4162 0.7151; 0.6679 0.4995 0.9679; 0.8337 0.7504 0.9503; 0.8339 0.9191 0.2186; 0.6681 0.5000 0.4587; 0.8336 0.7493 0.4781; 0.6654 0.6645 0.7150; 0.8352 0.9188 0.7094", "Zn": "0.3284 0.0033 0.4608; 0.6607 0.6651 0.2108", "N": "0.0004 0.0007 0.2259; 0.1656 0.2511 0.2260; 0.0006 0.1663 0.4775; 0.1659 0.4183 0.4767; 0.9997 0.9998 0.7279; 0.1663 0.2507 0.7274; 0.0004 0.1659 0.9760; 0.1665 0.4179 0.9768; 0.9991 0.4997 0.2260; 0.1663 0.7487 0.2252; 0.9990 0.6650 0.4728; 0.1581 0.9109 0.4758; 0.9999 0.5007 0.7277; 0.1662 0.7486 0.7286; 0.9963 0.6678 0.9811; 0.1655 0.9156 0.9780; 0.3353 0.0004 0.2156; 0.5011 0.2498 0.2254; 0.3340 0.1769 0.4757; 0.5014 0.4183 0.4775; 0.3336 0.0001 0.7339; 0.5012 0.2499 0.7280; 0.3329 0.1689 0.9776; 0.4997 0.4169 0.9759; 0.3339 0.5003 0.2272; 0.4910 0.7585 0.2314; 0.3333 0.6667 0.4774; 0.3336 0.4999 0.7265; 0.4986 0.7508 0.7234; 0.3342 0.6666 0.9766; 0.5028 0.9166 0.9686; 0.6636 0.9981 0.2311; 0.8339 0.2477 0.2272; 0.6662 0.1663 0.4766; 0.8339 0.4156 0.4778; 0.6679 0.9997 0.7232; 0.8335 0.2491 0.7264; 0.6674 0.1650 0.9772; 0.8349 0.4149 0.9756; 0.6682 0.4914 0.2242; 0.6689 0.6666 0.4843; 0.8330 0.9163 0.4723; 0.6675 0.4987 0.7292; 0.8367 0.7518 0.7196; 0.6697 0.6686 0.9654; 0.8328 0.9142 0.9819", "O": "0.5134 0.9108 0.4866; 0.8465 0.7568 0.2352"}}, "run_times": ["one route's r²SCAN+rVV10 relaxations and elastic bands in our DFT code, with starts and steps from PET-MAD (96 atoms): 608 s on 8 vCPUs (AMD EPYC 9755).", "a search for paths with PET-MAD, and its r²SCAN+rVV10 saddles in our DFT code, 2 runs (96 atoms): 2,001 to 6,594 s each on 16 vCPUs (Intel Xeon 6975P-C, Intel Xeon Platinum 8259CL).", "r²SCAN+rVV10 single points in our DFT code, with a search for lower electronic states and Bader charges (96 atoms): 437 s on 8 vCPUs (Intel Xeon 6975P-C).", "the phases, bands and saddle relaxed again in r²SCAN, in our DFT code, with steps from PET-MAD (96 atoms): 280 s on 8 vCPUs (AMD EPYC 9755).", "r²SCAN single points in our DFT code, with a search for lower electronic states (96 atoms): 80 s on 8 vCPUs (AMD EPYC 9755).", "the phases, bands and saddle relaxed again in PBEsol, in our DFT code, with steps from PET-MAD (96 atoms): 273 s on 8 vCPUs (AMD EPYC 9755).", "PBEsol single points in our DFT code, with a search for lower electronic states (96 atoms): 57 s on 8 vCPUs (AMD EPYC 9755).", "the phases, bands and saddle relaxed again in LDA, in our DFT code, with steps from PET-MAD (96 atoms): 236 s on 8 vCPUs (AMD EPYC 9755).", "LDA single points in our DFT code, with a search for lower electronic states (96 atoms): 68 s on 8 vCPUs (AMD EPYC 9755).", "HSE06 single points in our DFT code, with a search for lower electronic states (96 atoms): 30 s on one H100.", "r²SCAN+rVV10 single points in our DFT code, with a search for lower electronic states and Berry phases (96 atoms): 139 s on 8 vCPUs (AMD EPYC 9755).", "r²SCAN single points in our DFT code, with a search for lower electronic states and Berry phases (96 atoms): 114 s on 8 vCPUs (AMD EPYC 9755).", "PBEsol single points in our DFT code, with a search for lower electronic states and Berry phases (96 atoms): 82 s on 8 vCPUs (AMD EPYC 9755).", "LDA single points in our DFT code, with a search for lower electronic states and Berry phases (96 atoms): 83 s on 8 vCPUs (AMD EPYC 9755)."]}